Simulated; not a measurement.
{"formula": "LaRhTeO6", "space_group": "P-31c", "property": "dielectric response", "method": {"name": "r²SCAN perturbation theory, at 0 K", "program": "dft", "known_error": "In our tests against measurements, in r²SCAN, electronic permittivities under 5, in transition metals' compounds, were typically 10% off (4 crystals), and static ones under 20 were 4% off (85, mostly measured at room temperature)."}, "notes": ["The indices and the reflectance, at normal incidence, hold well below the gap and above the vibrations, and the polarisability is by Clausius and Mossotti's relation. A single permittivity is a mean over directions, and the single index and the reflectance follow from the mean electronic permittivity. The principal indices are listed lowest first, and the birefringence is their spread.", "Tensors have x along a and y in the plane of a and b, and a Born tensor is that of the atom at its site's listed position, with a row for each direction of the field.", "The listed frequencies are harmonic, at Γ and transverse, with each degenerate set given once. Stability away from Γ wasn't calculated.", "The values leave out spin–orbit coupling.", "The remaining notes are on the crystal's structure and ground state.", "In our tests on compounds of Rh, Ir, Pd, Pt or Au with oxygen or a halogen, the gap in r²SCAN was typically 30 to 50% narrower than HSE06's, which may itself be too wide."], "caution": "Some of these results are doubtful; see the notes after them.", "structure": {"cell": {"a": 5.238, "c": 10.396}, "sites": [["La", "2b", 0, 0, 0], ["Rh", "2c", "1/3", "2/3", 0.25], ["Te", "2d", "2/3", "1/3", 0.25], ["O", "12i", 0.0135, 0.3723, 0.6457]], "relaxed_in": "r²SCAN", "starting_structure": "a calculated one from the Alexandria database"}, "values": {"static_permittivity": 13.7, "electronic_permittivity": 4.62, "ionic_permittivity": 9.11, "refractive_index": 2.15, "principal_refractive_indices": [1.977, 2.232, 2.232], "birefringence": 0.255, "reflectance_below_the_gap": 0.133, "electronic_polarisability_Å3_per_formula_unit": 16.1, "static_permittivity_tensor": [[14.3, 0, 0], [0, 14.3, 0], [0, 0, 12.6]], "electronic_permittivity_tensor": [[4.98, 0, 0], [0, 4.98, 0], [0, 0, 3.91]], "born_charges_e": [{"site": "La", "mean": 4.7, "tensor": [[4.25, 0.05, 0], [-0.05, 4.25, 0], [0, 0, 5.62]]}, {"site": "Rh", "mean": 2.09, "tensor": [[2.44, 0, 0], [0, 2.44, 0], [0, 0, 1.37]]}, {"site": "Te", "mean": 5.0, "tensor": [[5.74, 0, 0], [0, 5.74, 0], [0, 0, 3.53]]}, {"site": "O", "mean": -1.96, "tensor": [[-2.28, -0.26, 0.48], [0.01, -1.86, -0.68], [0.47, -0.78, -1.75]]}], "infrared_active_frequencies_cm-1": [96, 122, 130, 202, 208, 256, 317, 323, 467, 528, 538, 558, 576, 635], "permittivity_that_each_adds": [0.26, 3.32, 2.01, 0.09, 0.1, 0.22, 0.51, 0.03, 1.63, 0.05, 0.01, 0.21, 0.52, 0.14], "other_optical_frequencies_cm-1": [80, 119, 186, 204, 232, 280, 319, 322, 335, 343, 474, 529, 542, 544, 547, 576, 647, 685, 689, 700], "highest_polar_longitudinal_frequency_cm-1": 698}, "ground_state": {"method": "r²SCAN", "program": "dft", "energy_above_hull_meV_per_atom": 0, "magnetic_order": "none"}, "notes_on_the_results": {"notes": ["The k-mesh may be coarse for the vibrations. It wasn't refined further, since a small error in their forces would change the static permittivity by under 4%.", "Of the 9.11 that the ions add to the mean permittivity, 3.32 comes from the vibration at 122 cm⁻¹ (kinetic energy 70% La and 11% O), 2.01 from that at 130 cm⁻¹ (56% La, 29% O and 14% Rh) and 1.63 from that at 467 cm⁻¹ (81% O and 15% Rh). The lowest vibration that adds 0.1 or more is at 96 cm⁻¹ (98% La), and adds 0.26. The polar vibrations' mean frequency, weighted by what each adds and taken over inverse squares, is 152 cm⁻¹.", "The lowest optical vibration's kinetic energy is 38% Te, 33% Rh and 29% O, and the highest one's 83% O and 10% Te.", "The structure's symmetry forbids piezoelectricity."]}, "run_times": {"this_property": ["r²SCAN DFPT Γ-point phonons, permittivity and Born charges with their ground state (18 atoms, 75 k-points, further k-points of its own for the field's response): 36 s on 16 vCPUs (AMD EPYC)."]}}